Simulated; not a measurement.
{"material": "amorphous SiO₂/largely crystalline HfO₂ with an oxide layer of 50% Be and 50% V, at 10.9×10¹⁴ cations/cm²", "family": "thinner and thicker dipole layers between amorphous silica and largely crystalline hafnia", "design": {"dopant": "V", "codopant": "Be", "share": 50, "cations": 12}, "added_cations_1e14_per_cm2": {"Be": 5.44, "V": 5.44}, "method": "Learned potentials made this structure. NEP89 quenched the two films, and PET-MAD relaxed them, and then, with every mass set to 25 u, melted the middle of the stack at 5000 K, held it at 3200 K for 4.5 ps, cooled it to 1400 K in 9 ps and then to 100 K, and relaxed it. r²SCAN at 500 eV (PAW, Γ point, dipole correction) then relaxed it for up to 12 steps, towards 0.12 eV/Å. Atoms tagged 0 stayed where the potentials put them, and those tagged 2 moved as one body. The undoped stacks' and crystalline oxides' values were calculated beforehand in the DFT code, with the same PAW files. A threshold shift is the vacuum step of a blank, which is the same stack with a layer of HfO₂, less this stack's. The blank's layer has as many cations as this one. What HSE06 adds to the blank is taken from a blank with eight. No cell was tested for whether bonds still join the silica to the hafnia.", "check_against_measurements": "At this dose the method failed its check. With La, Al and Y, mean shifts from the blank were 0.37 V off, where predicting no shift gives 0.29, though the three came out in the measured order. From the stack with no layer, which wasn't the check's zero, they were 0.20 V off. The measured values were interpolated or scaled from other doses, and the other elements and quantities are unchecked at this one. No measured shift was compared for Be. No measured shift was compared for V.", "limits": "There is no silicon channel, gate metal or fixed charge, and the layer was put at the interface by hand. The potentials have no explicit long-range electrostatics. PET-MAD's energies favour large dipoles more than r²SCAN's do, so it probably exaggerates differences between layers. The slab's free faces can set its gap. The melt's height is fixed by an assumed volume for each oxide, which the added thickness mostly repeats.", "note": "This is one small glass. Its step scatters from glass to glass by 0.6 to 1.2 V, depending on the layer, so only the mean of many is a prediction. A state's shares are as the DFT code divides it among the atoms, and another division would give other shares.", "zero_of_the_shifts": "The blank only adds HfO₂ to HfO₂, which should shift nothing, yet its vacuum step lies 0.41 ± 0.05 V from that of the stack with no layer, for an unknown cause. So the zero of these shifts is unsure by about that much, and those from the blank were mostly more negative than the measured ones. This layer's mean shift is negative from the blank and positive from the stack with no layer, so the calculation doesn't show which way it moves a threshold.", "threshold_shift_of_all_cells_V": {"mean": -0.042, "standard_error": 0.078, "cells": 124, "mean_from_the_stack_with_no_layer": 0.357}, "r2SCAN": {"vacuum_step_hafnia_less_silica_eV": -2.06, "slab_gap_eV": 1.853, "highest_filled_state_shares": {"O": 0.94, "Si": 0.04, "Hf": 0.0, "Be": 0.02, "V": 0.01}, "lowest_empty_state_shares": {"O": 0.25, "Si": 0.0, "Hf": 0.01, "Be": 0.01, "V": 0.73}, "threshold_shift_V": 0.231, "largest_force_left_eV_per_angstrom": 0.446, "dopants": {"Be": {"effective_coordination_number": 3.47, "oxygen_bond_angstrom": 1.6, "share_of_its_oxygens_on_Si": 0.47, "share_of_its_oxygens_on_Hf": 0.37}, "V": {"effective_coordination_number": 3.79, "oxygen_bond_angstrom": 1.723, "share_of_its_oxygens_on_Si": 0.14, "share_of_its_oxygens_on_Hf": 0.43}}, "Si_O_Si_bridges": 43, "oxygens_on_one_Si": 11, "O_O_bonds": 0}, "structure_from_the_learned_potentials": {"cell_angstrom": [10.5, 10.5, 30.0], "elements": "O Si O O O O Si O O O Si O O O Si O O Si O Si O Si O O O Si O Si Si O Si Si O O O O Si O O O O O Si O O O O O Si Si Si Si O O O O O O O O Si O O Si Si Si O O Si O Si O O Hf O Hf Hf Hf Hf O Hf O Hf Hf O O Hf O Hf O Hf O Hf O O Hf O O O Hf O Hf O O O O O O O O O O Hf O O O O O O O O O O O Hf Hf Hf O Hf O O Hf O O O O Hf O Hf O Hf O O O O O O Be O Be O O V V O V O O O O V O O O V O O Be Be O O V O O Be Be O", "tags": "010100001001101001000101011101000010001111011110110101011011111010010011112211221221121212112222111112212221122121222111122212211112121112222121111111111111111111111111111111111", "positions_angstrom": [[2.121, 7.28, 5.302], [6.754, 8.029, 9.855], [10.264, 1.556, 8.037], [9.123, 6.818, 19.94], [2.691, 8.242, 7.791], [8.355, 8.876, 6.856], [4.831, 10.38, 6.185], [0.05, 10.174, 6.076], [5.944, 1.896, 12.306], [6.27, 8.581, 8.424], [0.687, 0.964, 6.813], [1.578, 9.506, 11.624], [1.54, 2.952, 9.982], [10.127, 7.461, 5.673], [0.586, 8.23, 11.365], [0.096, 8.623, 8.088], [5.405, 4.219, 6.451], [5.372, 5.291, 10.277], [1.073, 3.748, 7.641], [0.381, 2.865, 8.796], [3.674, 9.359, 5.607], [8.546, 4.036, 14.477], [3.021, 3.514, 5.778], [3.725, 4.787, 10.373], [0.8, 4.905, 5.318], [2.074, 3.135, 17.679], [6.094, 9.264, 16.656], [4.376, 1.858, 12.776], [0.868, 6.426, 5.885], [5.672, 4.807, 11.938], [1.425, 3.586, 6.066], [3.498, 0.993, 8.408], [4.831, 1.484, 5.711], [4.603, 10.494, 7.778], [6.948, 9.166, 11.018], [6.742, 6.724, 6.694], [9.913, 8.779, 6.626], [4.023, 2.496, 8.01], [3.193, 0.577, 9.94], [1.438, 4.634, 11.9], [8.268, 0.537, 12.264], [4.41, 2.062, 14.377], [6.857, 8.356, 6.938], [0.552, 2.611, 17.476], [0.44, 6.964, 12.43], [8.088, 2.572, 13.907], [9.478, 3.57, 9.197], [1.055, 6.288, 7.504], [0.074, 5.376, 12.33], [8.528, 4.02, 10.378], [1.317, 7.613, 8.394], [8.196, 9.46, 12.027], [0.813, 2.128, 5.663], [9.438, 5.252, 11.092], [2.126, 0.716, 7.555], [3.958, 8.754, 11.028], [3.388, 2.88, 12.011], [6.137, 9.443, 5.942], [8.228, 2.83, 11.35], [1.177, 7.481, 10.013], [3.097, 10.052, 11.237], [9.595, 8.894, 11.445], [9.804, 4.619, 13.556], [5.452, 5.758, 7.065], [7.551, 1.948, 12.512], [3.242, 7.932, 6.273], [4.287, 6.706, 6.458], [5.591, 6.979, 10.543], [4.372, 2.923, 6.467], [5.309, 5.519, 8.671], [2.55, 3.828, 11.008], [7.189, 4.871, 10.098], [4.804, 3.552, 18.715], [7.682, 9.907, 17.851], [2.572, 3.527, 22.677], [4.322, 4.942, 23.163], [4.205, 5.621, 18.938], [9.583, 3.592, 20.37], [4.322, 10.189, 23.177], [6.076, 6.054, 22.883], [5.98, 9.013, 20.64], [9.571, 3.524, 22.681], [0.822, 4.939, 23.163], [2.703, 8.594, 20.437], [3.108, 9.687, 18.843], [2.572, 0.802, 22.881], [9.668, 8.74, 20.58], [4.321, 8.815, 24.648], [0.47, 0.875, 19.176], [7.818, 3.566, 24.636], [4.539, 8.565, 17.819], [2.926, 3.328, 16.366], [9.573, 2.273, 24.265], [2.571, 8.775, 22.693], [4.318, 3.57, 24.634], [0.823, 10.187, 23.177], [9.529, 9.746, 18.842], [5.744, 10.101, 18.895], [0.818, 4.835, 20.969], [0.733, 6.134, 19.269], [4.282, 9.925, 21.139], [7.824, 4.939, 23.167], [0.821, 6.373, 24.694], [7.859, 9.68, 21.064], [4.322, 1.13, 24.693], [6.069, 3.529, 22.679], [6.069, 8.777, 22.693], [0.87, 7.612, 20.691], [7.89, 4.462, 21.143], [0.822, 1.129, 24.695], [0.825, 3.568, 24.634], [9.218, 1.755, 19.578], [2.572, 7.52, 24.272], [4.17, 2.111, 20.807], [7.827, 6.373, 24.697], [9.572, 0.796, 22.886], [6.074, 0.802, 22.883], [0.83, 10.091, 20.799], [7.756, 1.237, 17.466], [2.563, 1.955, 18.755], [2.249, 4.461, 18.705], [9.573, 6.052, 22.879], [9.57, 8.773, 22.692], [4.322, 6.374, 24.692], [6.106, 3.672, 20.439], [7.82, 10.187, 23.179], [6.072, 2.277, 24.264], [10.32, 1.341, 15.318], [2.601, 3.306, 20.608], [6.511, 1.826, 19.794], [2.593, 6.937, 19.069], [2.573, 2.278, 24.262], [4.972, 7.021, 13.047], [2.571, 6.054, 22.878], [4.179, 4.791, 20.976], [0.847, 2.329, 20.591], [4.64, 1.404, 18.996], [7.822, 1.128, 24.698], [9.574, 7.52, 24.272], [0.822, 8.815, 24.648], [6.074, 7.522, 24.274], [4.425, 1.116, 16.703], [7.817, 8.814, 24.65], [0.212, 7.288, 17.584], [9.657, 6.616, 15.222], [1.054, 0.043, 17.278], [0.435, 8.999, 15.139], [4.719, 7.692, 11.682], [7.829, 3.668, 18.764], [8.165, 6.25, 10.832], [10.015, 4.642, 18.655], [7.092, 8.065, 18.974], [6.859, 8.774, 15.001], [6.294, 5.901, 13.124], [7.164, 4.891, 14.374], [9.972, 7.848, 16.14], [8.125, 7.249, 9.724], [6.219, 5.648, 19.61], [4.635, 7.655, 19.982], [9.077, 3.766, 16.043], [7.648, 6.43, 19.002], [5.41, 9.862, 14.39], [7.84, 8.94, 13.553], [2.456, 0.459, 14.848], [4.101, 10.45, 15.38], [4.763, 6.669, 17.409], [3.706, 0.414, 12.468], [3.959, 2.417, 15.771], [7.793, 2.095, 18.776], [3.519, 9.069, 16.135], [8.436, 8.864, 16.226], [0.925, 0.101, 15.633], [7.571, 6.561, 12.286], [8.049, 5.95, 17.487], [8.73, 4.408, 17.654], [10.065, 2.56, 16.27], [6.462, 7.249, 14.999]]}, "structure_after_r2SCAN": {"cell_angstrom": [10.5, 10.5, 30.0], "elements": "O Si O O O O Si O O O Si O O O Si O O Si O Si O Si O O O Si O Si Si O Si Si O O O O Si O O O O O Si O O O O O Si Si Si Si O O O O O O O O Si O O Si Si Si O O Si O Si O O Hf O Hf Hf Hf Hf O Hf O Hf Hf O O Hf O Hf O Hf O Hf O O Hf O O O Hf O Hf O O O O O O O O O O Hf O O O O O O O O O O O Hf Hf Hf O Hf O O Hf O O O O Hf O Hf O Hf O O O O O O Be O Be O O V V O V O O O O V O O O V O O Be Be O O V O O Be Be O", "tags": "010100001001101001000101011101000010001111011110110101011011111010010011112211221221121212112222111112212221122121222111122212211112121112222121111111111111111111111111111111111", "positions_angstrom": [[2.121, 7.28, 5.302], [6.774, 8.052, 9.847], [10.264, 1.556, 8.037], [9.088, 7.09, 19.791], [2.691, 8.242, 7.791], [8.355, 8.876, 6.856], [4.831, 10.38, 6.185], [0.05, 10.174, 6.076], [5.925, 1.948, 12.242], [6.27, 8.581, 8.424], [0.687, 0.964, 6.813], [1.594, 9.537, 11.596], [1.519, 2.987, 10.001], [10.127, 7.461, 5.673], [0.595, 8.275, 11.33], [0.096, 8.623, 8.088], [5.405, 4.219, 6.451], [5.346, 5.332, 10.275], [1.073, 3.748, 7.641], [0.381, 2.865, 8.796], [3.674, 9.359, 5.607], [8.522, 4.111, 14.465], [3.021, 3.514, 5.778], [3.695, 4.848, 10.38], [0.8, 4.905, 5.318], [1.947, 3.269, 17.584], [6.102, 9.746, 16.448], [4.368, 1.91, 12.753], [0.868, 6.426, 5.885], [5.659, 4.83, 11.916], [1.425, 3.586, 6.066], [3.498, 0.993, 8.408], [4.831, 1.484, 5.711], [4.603, 10.494, 7.778], [6.969, 9.21, 10.987], [6.742, 6.724, 6.694], [9.913, 8.779, 6.626], [4.023, 2.496, 8.01], [3.214, 0.607, 9.949], [1.43, 4.688, 11.925], [8.234, 0.58, 12.302], [4.483, 2.112, 14.362], [6.857, 8.356, 6.938], [0.41, 2.725, 17.531], [0.397, 7.027, 12.403], [8.024, 2.655, 13.894], [9.472, 3.575, 9.166], [1.055, 6.288, 7.504], [0.055, 5.435, 12.313], [8.544, 4.04, 10.354], [1.317, 7.613, 8.394], [8.236, 9.518, 11.962], [0.813, 2.128, 5.663], [9.462, 5.268, 11.052], [2.126, 0.716, 7.555], [4.004, 8.816, 11.098], [3.377, 2.946, 12.018], [6.137, 9.443, 5.942], [8.244, 2.852, 11.333], [1.192, 7.488, 10.009], [3.108, 10.095, 11.25], [9.631, 8.998, 11.347], [9.762, 4.694, 13.536], [5.452, 5.758, 7.065], [7.526, 2.003, 12.493], [3.242, 7.932, 6.273], [4.287, 6.706, 6.458], [5.604, 7.014, 10.545], [4.372, 2.923, 6.467], [5.309, 5.519, 8.671], [2.524, 3.881, 11.014], [7.216, 4.908, 10.09], [4.701, 3.84, 18.625], [7.768, 10.239, 17.718], [2.62, 3.781, 22.522], [4.37, 5.196, 23.008], [4.208, 5.819, 18.797], [9.613, 3.849, 20.296], [4.37, 10.443, 23.022], [6.124, 6.308, 22.728], [6.037, 9.187, 20.495], [9.619, 3.778, 22.526], [0.87, 5.193, 23.008], [2.748, 8.81, 20.27], [3.291, 9.922, 18.689], [2.62, 1.056, 22.726], [9.722, 8.942, 20.467], [4.369, 9.069, 24.493], [0.395, 1.137, 19.118], [7.866, 3.82, 24.481], [4.689, 8.734, 17.662], [2.732, 3.371, 16.226], [9.621, 2.527, 24.11], [2.619, 9.03, 22.538], [4.366, 3.824, 24.479], [0.871, 10.441, 23.022], [9.503, 9.969, 18.768], [5.86, 10.27, 18.759], [0.85, 5.093, 20.839], [0.766, 6.337, 19.115], [4.372, 10.227, 20.932], [7.872, 5.193, 23.011], [0.869, 6.628, 24.539], [7.893, 9.863, 20.916], [4.37, 1.384, 24.538], [6.117, 3.783, 22.524], [6.117, 9.031, 22.538], [0.922, 7.831, 20.518], [7.895, 4.69, 20.988], [0.87, 1.383, 24.54], [0.873, 3.822, 24.479], [9.143, 1.991, 19.667], [2.62, 7.774, 24.117], [4.273, 2.39, 20.699], [7.875, 6.627, 24.542], [9.62, 1.05, 22.73], [6.122, 1.056, 22.728], [0.905, 10.3, 20.667], [8.362, 1.528, 17.261], [2.544, 2.142, 18.678], [2.172, 4.652, 18.531], [9.621, 6.306, 22.724], [9.618, 9.027, 22.537], [4.37, 6.629, 24.537], [6.104, 3.833, 20.211], [7.868, 10.441, 23.024], [6.12, 2.531, 24.109], [10.296, 1.392, 15.396], [2.67, 3.539, 20.456], [6.486, 1.999, 19.411], [2.619, 7.175, 18.881], [2.621, 2.532, 24.107], [5.044, 7.095, 13.085], [2.619, 6.308, 22.723], [4.187, 5.067, 20.842], [0.878, 2.586, 20.504], [4.549, 1.404, 18.951], [7.87, 1.382, 24.543], [9.622, 7.774, 24.117], [0.87, 9.069, 24.493], [6.122, 7.776, 24.119], [4.522, 1.329, 16.718], [7.865, 9.068, 24.495], [0.197, 7.51, 17.488], [9.728, 6.82, 15.088], [1.104, 0.167, 17.341], [0.56, 9.153, 15.108], [4.785, 7.754, 11.714], [7.8, 3.88, 18.605], [8.159, 6.24, 10.783], [9.981, 4.896, 18.557], [7.049, 8.261, 18.694], [6.957, 8.956, 14.891], [6.307, 5.923, 13.092], [7.146, 5.001, 14.396], [10.003, 8.052, 16.023], [8.143, 7.276, 9.71], [6.248, 5.86, 19.461], [4.653, 7.854, 19.881], [9.008, 3.863, 16.022], [7.656, 6.641, 18.81], [5.57, 10.049, 14.207], [7.952, 8.892, 13.459], [2.583, 0.73, 15.077], [4.372, 10.61, 15.355], [4.851, 6.846, 17.283], [3.648, 0.482, 12.497], [3.782, 2.432, 15.701], [7.892, 2.339, 18.636], [3.685, 9.189, 15.958], [8.45, 9.088, 16.172], [1.012, 0.262, 15.689], [7.594, 6.546, 12.256], [8.062, 6.139, 17.309], [8.729, 4.6, 17.52], [9.618, 2.388, 16.471], [6.48, 7.473, 15.076]]}, "run_times": ["melt and quench of 2 cells with the learned potential PET-MAD, 64 runs (177 atoms): 2,160 to 5,797 s each on 4 vCPUs (AMD EPYC, Intel Xeon).", "r²SCAN relaxation, 128 runs (177 atoms): 133 to 955 s each on 16 vCPUs (AMD EPYC, Intel Xeon).", "HSE06 single point, 4 runs (177 atoms): 702 to 1,275 s each on 16 vCPUs (AMD EPYC, Intel Xeon)."]}